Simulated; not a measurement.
{"formula": "Pb2B2O5", "space_group": "P1", "property": "point defect", "of": {"defect": "Cl on O's site", "site": ["O", "1a", 0.9023, 0.4318, 0.407]}, "method": {"name": "DD-RSH-CAM supercell at one k-point, with the atoms held where r²SCAN left them after a search in PBEsol, and corrected for its size", "program": "VASP 6.6.1, with our DFT code for the band gap and the permittivities, and pydefect 0.10.1 for the correction", "known_error": "Seventeen donors' levels were 0.19 eV from measured ones on average, but the six deeper than 0.1 eV were 0.4 off and the worst 1.7."}, "notes": ["Charges from +1 to −1 were calculated, in a supercell of 108 atoms whose images lie 11.7 Å apart. There, at one mean-value k-point, away from Γ, VASP relaxed 13 defect structures with PBEsol, and then, with r²SCAN, the best at each charge that the defect held. A relaxation stops, often at its first step in the second functional, once it is predicted to gain under 4 meV more in the first or 8 meV in the second, and that gain is counted. One that runs out of steps may have up to 50 meV left. The size correction (after Kumagai and Oba) uses a static permittivity of 10.8 to 16.0 by axis. Of three sites it is on the one that is lowest at a charge of +1, by 1.16 and 2.31 eV in PBEsol. Its other charges were started only there, and on another site its levels may differ. Of the 15 sites that O has, only three were calculated.", "VASP then ran DD-RSH-CAM on four of the defect's structures and on the perfect cell, with the atoms held. Those are the states that were stable in r²SCAN or might become so, and the hybrid hasn't tested any other charge. The valence-band top is the perfect cell's highest level, moved by r²SCAN's step from its k-point to the true top, and the gap of 4.7 eV is DD-RSH-CAM's by our DFT code. These values leave out spin–orbit coupling, which narrows the ground state's gap by 0.14 eV. DD-RSH-CAM's share of exact exchange falls from 100% at short range to 24% at long range, which is the inverse of the crystal's electronic permittivity, and is half way between at 0.4 Å.", "Only the nearest neighbours are listed, so longer bonds may be left out.", "In our tests on nine oxides of Zn, Cd or main-group metals, DD-RSH-CAM's gap was always wider than the measured one, by 0.7 eV on average. So this gap may be too wide, and levels may lie nearer one edge or both than is given.", "The remaining notes are on the crystal's structure and ground state.", "The gap in r²SCAN is typically 20 to 30% too narrow, by our tests.", "With spin–orbit coupling a gap in r²SCAN is usually too narrow, so it needn't be nearer the real one than the gap without."], "caution": "Some of these results are doubtful; see the notes after them.", "values": {"host_band_gap_eV": 4.71, "stable_charges": [1, -1], "further_charges_may_be_stable": true, "transition_levels": [{"charges": "+1/-1", "above_valence_band_eV": 4.04, "below_conduction_band_eV": 0.67}]}, "structure": {"cell": {"a": 6.999, "b": 7.243, "c": 7.843, "alpha": 76.39, "beta": 76.63, "gamma": 73.66}, "sites": [["Pb", "1a", 0, 0, 0], ["Pb", "1a", 0.0168, 0.0841, 0.4871], ["Pb", "1a", 0.1926, 0.5564, 0.328], ["Pb", "1a", 0.566, 0.9541, 0.8559], ["Pb", "1a", 0.6642, 0.4707, 0.6621], ["Pb", "1a", 0.7514, 0.4872, 0.1711], ["B", "1a", 0.0431, 0.6396, 0.7983], ["B", "1a", 0.1895, 0.3099, 0.6991], ["B", "1a", 0.2023, 0.3453, 0.0069], ["B", "1a", 0.4906, 0.8596, 0.3942], ["B", "1a", 0.5234, 0.1634, 0.1583], ["B", "1a", 0.53, 0.1572, 0.4825], ["O", "1a", 0.0334, 0.2586, 0.0983], ["O", "1a", 0.0455, 0.1889, 0.7305], ["O", "1a", 0.0782, 0.5215, 0.6735], ["O", "1a", 0.117, 0.562, 0.9557], ["O", "1a", 0.305, 0.266, 0.8427], ["O", "1a", 0.3255, 0.2877, 0.5236], ["O", "1a", 0.3445, 0.3235, 0.1262], ["O", "1a", 0.4699, 0.9702, 0.2272], ["O", "1a", 0.4866, 0.6675, 0.4335], ["O", "1a", 0.5153, 0.9504, 0.5223], ["O", "1a", 0.614, 0.2102, 0.2933], ["O", "1a", 0.6627, 0.1712, 0.5965], ["O", "1a", 0.6709, 0.1463, 0.9938], ["O", "1a", 0.9023, 0.4318, 0.407], ["O", "1a", 0.9314, 0.8271, 0.7695]], "relaxed_in": "r²SCAN", "starting_structure": "a calculated one from the Materials Project"}, "ground_state": {"method": "r²SCAN", "program": "our DFT code", "energy_above_hull_meV_per_atom": 0, "magnetic_order": "none"}, "notes_on_the_results": {"notes": ["As the Fermi level rises through the gap, the defect's charge goes from +1 to −1. (+1/−1) lies 4.04 eV above the valence-band top and 0.67 eV below the conduction-band bottom. It takes more than one electron at once, but there the charge 0 lies 0.00 eV higher, so near that a negative U isn't shown.", "Counting from the valence-band top, the study from r²SCAN's energies, in HSE06's gap of 3.8 eV, has (+1/0) at 3.06 eV; (0/−1) unsettled at 3.50 eV. That puts (+1/0) 0.70 eV below HSE06's conduction-band bottom. That study's energy at a charge of 0 isn't plain r²SCAN's, whose self-interaction tends to spread a carrier. The trapped electron's energy is taken from its orbital, as calculated in the same structure without that carrier. Not all of that study's levels are settled.", "At a charge of +1, it has 4 Pb at 2.71 to 3.14 Å, 4 O at 2.96 to 3.18 Å and 1 B at 3.13 Å, where O had 4 Pb at 2.24 to 2.39 Å and 4 O at 2.81 to 2.93 Å, and lies 0.7 Å off the site, and 2 Pb atoms have moved 0.6 to 0.7 Å away from the defect's site. At a charge of −1, it has 4 Pb at 2.63 to 3.08 Å, 2 O at 2.99 to 3.02 Å and 1 B at 3.13 Å, where O had 4 Pb at 2.24 to 2.39 Å and 2 O at 2.92 Å, and lies 0.8 Å off the site, and 2 Pb atoms have moved 0.7 to 1.0 Å off their sites.", "With self-interaction taken out, the study in r²SCAN traps an electron 0.70 eV from the conduction-band bottom, at a charge of 0. Methods can differ by half an eV or more on such a carrier, even on one structure."]}, "run_times": {"this_property": ["Our DFT code, r²SCAN DFPT permittivity and Born charges with their ground state (27 atoms, 36 k-points, further k-points of its own for the field's response): 22 s on 16 vCPUs (AMD EPYC).", "Our DFT code, RPA@r²SCAN dielectric matrix at one q-point with its ground state (27 atoms, 2 k-points, 1,523 empty bands, 150 eV screening cutoff): 48 s on 16 vCPUs (Intel Xeon).", "Our DFT code, DD-RSH-CAM single point (27 atoms, 18 k-points): 2.0 min on 16 vCPUs (Intel Xeon).", "Our DFT code, DD-RSH-CAM's screened stand-in single point with band energies (27 atoms, 18 k-points, bands at 4 k-points): 2.9 min on 16 vCPUs (Intel Xeon).", "Our DFT code, r²SCAN single point (27 atoms, 36 k-points): 12 s on 16 vCPUs (AMD EPYC).", "Our DFT code, HSE06 single point with band energies (27 atoms, 18 k-points, bands at 4 k-points): 3.3 min on 16 vCPUs (AMD EPYC).", "Our DFT code, r²SCAN single point with band energies (27 atoms, 60 k-points, bands at 4 k-points): 17 s on 16 vCPUs (AMD EPYC).", "Our DFT code, r²SCAN DFPT Γ-point phonons, permittivity and Born charges with their ground state (27 atoms, 36 k-points, further k-points of its own for the field's response): 1.8 min on 16 vCPUs (AMD EPYC).", "pydefect, finite-size charge corrections, 22 runs: 2 to 5 s each on 4 vCPUs, summing to 58 s.", "Its runs, timed or not, include those on the perfect crystal, and the semilocal search for the defect's structures."]}}